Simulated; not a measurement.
{"material": "PdS₂ on HfS₂", "family": "stacked monolayers of transition-metal dichalcogenides", "design": {"first": "HfS2", "second": "PdS2"}, "what": "The band offsets of one monolayer on another. The barrier for an electron is the second sheet's conduction edge less the first's, and for a hole the first's valence edge less the second's. Where a sheet's two faces are of different elements, the one named last faces the other sheet. A polar sheet's free structure may be given either way up. No sheet's stability was tested. Structures are Cartesian, in Å.", "method": "The programs are VASP 6.6.1 (our patched build r9) and our DFT code, both without spin polarisation. Each free sheet is relaxed in r²SCAN+rVV10 in VASP, within its structure type, after a rough relaxation in PBEsol. Its band edges against the vacuum are from HSE06 in VASP, plus a shift by spin–orbit coupling. Its r²SCAN edges, which are given for comparison, are also VASP's, without the coupling. For HfS₂, the spin–orbit shift is from r²SCAN in VASP. For PdS₂, the spin–orbit shift is from r²SCAN in VASP. A slightly strained common cell gives the spacing, the binding and the dipole that joining makes, which is added to the offsets. The stack is relaxed in r²SCAN+rVV10 in VASP, with no dipole correction, and then in our DFT code, with a dipole correction, to forces of 0.03 eV/Å. Its binding and dipole are from single points in r²SCAN+rVV10 in our DFT code, with a dipole correction and without spin–orbit coupling. The common cell stands for a twisted or incommensurate stack, on which the spacing and binding depend. The sheets' mixing of states and screening of each other are left out, as are excitons, and an alloy is one ordered cell. The check against measurements used only VASP, with spin–orbit shifts from r²SCAN, so the steps in our DFT code are untested against measurement.", "check_against_measurements": {"summary": "Five measured barriers for electrons, all between dichalcogenides of Mo, W or Pt, were missed by 0.07 eV on average, and the difference between two that share a sheet by 0.13 eV, against 0.29 for predicting no change. Three are differences of excitons' energies that neglect their binding, so are probably too small (Baranowski 2017, Catanzaro 2023, Zhao 2024), one is converted from a valence offset (Li 2021, with Goryca 2019's gaps), and the only one from tunnelling spectra was missed by 0.26 eV (Zhang 2025). No polar sheet, no sheet of Zr, Hf or Pd, and no gap or binding energy was checked.", "properties": {"barrier for electrons": {"bar": "missed, with only five measured junctions and four independent changes, where it asks for six of each (their error in a change was 0.13 eV, against 0.29 for predicting none)", "least_change_taken_as_resolved": "0.3 eV"}}, "failed": {"barrier for holes": "an error in a change of 1.12 eV, against a bar of 0.35 and 1.07 for predicting no change, mostly through three doubtful measurements among nine"}}, "caution": "Some of these results are doubtful; see the notes after them.", "first": {"name": "HfS2", "formula": "HfS2", "structure_type": "octahedra, like CdI₂", "edges_against_the_facing_vacuum_eV": {"r2SCAN": {"valence": -6.692, "conduction": -5.065}, "HSE06": {"valence": -6.999, "conduction": -4.911}, "HSE06_with_spin_orbit_shift": {"valence": -6.925, "conduction": -4.918}}, "edges_in_this_cell's_zone": ["Γ", "M"], "gap_eV": 2.007, "least_direct_gap_eV": 2.883, "vacuum_rise_from_far_to_facing_side_eV": 0.0, "before_relaxing": {"symbols": ["S", "Hf", "S"], "cell": [[3.6465, 0.0, 0.0], [-1.82325, 3.157962, 0.0], [0.0, 0.0, 16.877623]], "positions": [[-0.0, 2.105308, 7.0], [0.0, 0.0, 8.438812], [1.82325, 1.052654, 9.877623]]}, "relaxed": {"symbols": ["S", "Hf", "S"], "cell": [[3.628752, 0.0, 0.0], [-1.814376, 3.142591, 0.0], [0.0, 0.0, 16.875097]], "positions": [[-0.0, 2.095061, 7.0], [-0.0, 0.0, 8.437548], [1.814376, 1.04753, 9.875097]]}}, "second": {"name": "PdS2", "formula": "PdS2", "structure_type": "pentagons, like PdSe₂", "edges_against_the_facing_vacuum_eV": {"r2SCAN": {"valence": -5.717, "conduction": -4.298}, "HSE06": {"valence": -6.219, "conduction": -3.982}, "HSE06_with_spin_orbit_shift": {"valence": -6.212, "conduction": -3.998}}, "edges_in_this_cell's_zone": ["0.41 Å⁻¹ from Γ", "0.81 Å⁻¹ from Γ"], "gap_eV": 2.214, "least_direct_gap_eV": 2.674, "vacuum_rise_from_far_to_facing_side_eV": -0.0, "before_relaxing": {"symbols": ["Pd", "Pd", "S", "S", "S", "S"], "cell": [[5.4168, 0.0, 0.0], [0.0, 5.5388, 0.0], [0.0, 0.0, 15.3176]], "positions": [[0.0, 0.0, 7.6588], [2.7084, 2.7694, 7.6588], [2.112552, -0.636962, 7.0], [-2.112552, 0.636962, 8.3176], [0.595848, 2.132438, 7.0], [-0.595848, -2.132438, 8.3176]]}, "relaxed": {"symbols": ["Pd", "Pd", "S", "S", "S", "S"], "cell": [[5.40475, 0.0, 0.0], [0.0, 5.522563, 0.0], [0.0, 0.0, 15.2937]], "positions": [[0.0, 0.0, 7.64685], [2.702375, 2.761282, 7.64685], [2.150235, 4.914822, 7.0], [3.254515, 0.607741, 8.2937], [0.55214, 2.15354, 7.0], [4.85261, 3.369023, 8.2937]]}}, "alignment": "type II, with electrons in HfS₂ and holes in PdS₂, 1.35 eV apart", "barriers_from_first_into_second_eV": {"electron": 0.861, "hole": -0.654}, "stack": {"principal_strains": [[0.0161, 0.0073], [-0.0072, -0.0153]], "spacing_A": 3.145, "rigid_binding_meV_per_A2": 14.58, "rise_of_second_sheet_by_the_dipole_eV": -0.059, "before_relaxing": {"symbols": ["S", "Hf", "S", "S", "Hf", "S", "S", "Hf", "S", "S", "Hf", "S", "S", "Hf", "S", "S", "Hf", "S", "S", "Hf", "S", "S", "Hf", "S", "S", "Hf", "S", "S", "Hf", "S", "S", "Hf", "S", "S", "Hf", "S", "S", "Hf", "S", "S", "Hf", "S", "S", "Hf", "S", "Pd", "Pd", "S", "S", "S", "S", "Pd", "Pd", "S", "S", "S", "S", "Pd", "Pd", "S", "S", "S", "S", "Pd", "Pd", "S", "S", "S", "S", "Pd", "Pd", "S", "S", "S", "S", "Pd", "Pd", "S", "S", "S", "S"], "cell": [[10.965979, 0.0, 0.0], [-5.482989, 15.96557, 0.0], [0.0, 0.0, 21.570797]], "positions": [[3.655326, 10.643713, 7.0], [3.655326, 12.772456, 8.437548], [1.827663, 11.708085, 9.875097], [5.482989, 7.450599, 7.0], [5.482989, 9.579342, 8.437548], [3.655326, 8.514971, 9.875097], [7.310652, 4.257485, 7.0], [7.310652, 6.386228, 8.437548], [5.482989, 5.321857, 9.875097], [9.138316, 1.064371, 7.0], [9.138316, 3.193114, 8.437548], [7.310652, 2.128743, 9.875097], [-0.0, 10.643713, 7.0], [-0.0, 12.772456, 8.437548], [-1.827663, 11.708085, 9.875097], [1.827663, 7.450599, 7.0], [1.827663, 9.579342, 8.437548], [-0.0, 8.514971, 9.875097], [3.655326, 4.257485, 7.0], [3.655326, 6.386228, 8.437548], [1.827663, 5.321857, 9.875097], [5.482989, 1.064371, 7.0], [5.482989, 3.193114, 8.437548], [3.655326, 2.128743, 9.875097], [1.827663, 13.836827, 7.0], [7.310652, 0.0, 8.437548], [-0.0, 14.901199, 9.875097], [-3.655326, 10.643713, 7.0], [-3.655326, 12.772456, 8.437548], [5.482989, 11.708085, 9.875097], [-1.827663, 7.450599, 7.0], [-1.827663, 9.579342, 8.437548], [7.310652, 8.514971, 9.875097], [-0.0, 4.257485, 7.0], [-0.0, 6.386228, 8.437548], [-1.827663, 5.321857, 9.875097], [1.827663, 1.064371, 7.0], [1.827663, 3.193114, 8.437548], [-0.0, 2.128743, 9.875097], [-1.827663, 13.836827, 7.0], [3.655326, 0.0, 8.437548], [-3.655326, 14.901199, 9.875097], [5.482989, 13.836827, 7.0], [0.0, 0.0, 8.437548], [3.655326, 14.901199, 9.875097], [0.31, 10.813713, 13.923947], [3.051495, 8.152785, 13.923947], [5.189603, 8.696457, 14.570797], [0.913386, 7.609113, 13.277097], [2.448108, 10.270042, 14.570797], [3.654881, 6.035528, 13.277097], [5.792989, 10.813713, 13.923947], [-2.431494, 8.152785, 13.923947], [-0.293386, 8.696457, 14.570797], [6.396375, 7.609113, 13.277097], [-3.034881, 10.270042, 14.570797], [9.137871, 6.035528, 13.277097], [0.31, 5.491857, 13.923947], [3.051495, 2.830928, 13.923947], [5.189603, 3.3746, 14.570797], [0.913386, 2.287257, 13.277097], [2.448108, 4.948185, 14.570797], [3.654881, 0.713672, 13.277097], [5.792989, 5.491857, 13.923947], [8.534485, 2.830928, 13.923947], [-0.293386, 3.3746, 14.570797], [6.396375, 2.287257, 13.277097], [7.931097, 4.948185, 14.570797], [9.137871, 0.713672, 13.277097], [0.31, 0.17, 13.923947], [-2.431494, 13.474642, 13.923947], [-0.293386, 14.018314, 14.570797], [6.396375, 12.93097, 13.277097], [-3.034881, 15.591898, 14.570797], [-1.828108, 11.357385, 13.277097], [5.792989, 0.17, 13.923947], [3.051495, 13.474642, 13.923947], [5.189603, 14.018314, 14.570797], [0.913386, 12.93097, 13.277097], [2.448108, 15.591898, 14.570797], [3.654881, 11.357385, 13.277097]]}, "relaxed": {"symbols": ["S", "Hf", "S", "S", "Hf", "S", "S", "Hf", "S", "S", "Hf", "S", "S", "Hf", "S", "S", "Hf", "S", "S", "Hf", "S", "S", "Hf", "S", "S", "Hf", "S", "S", "Hf", "S", "S", "Hf", "S", "S", "Hf", "S", "S", "Hf", "S", "S", "Hf", "S", "S", "Hf", "S", "Pd", "Pd", "S", "S", "S", "S", "Pd", "Pd", "S", "S", "S", "S", "Pd", "Pd", "S", "S", "S", "S", "Pd", "Pd", "S", "S", "S", "S", "Pd", "Pd", "S", "S", "S", "S", "Pd", "Pd", "S", "S", "S", "S"], "cell": [[10.965979, 0.0, 0.0], [-5.482989, 15.96557, 0.0], [0.0, 0.0, 21.44536]], "positions": [[3.569412, 10.62652, 7.041816], [3.573827, 12.770828, 8.430001], [1.746348, 11.718492, 9.86205], [5.378974, 7.44392, 7.080652], [5.401637, 9.580862, 8.472569], [3.57703, 8.537412, 9.938084], [7.213076, 4.273285, 7.038723], [7.231353, 6.392419, 8.473328], [5.427858, 5.313508, 9.927784], [9.057821, 1.061824, 7.01974], [9.056268, 3.193555, 8.428443], [7.249507, 2.116331, 9.858729], [-0.065296, 10.644358, 7.029586], [-0.081886, 12.782516, 8.429125], [-1.91057, 11.725956, 9.830424], [1.762893, 7.443404, 7.08939], [1.744016, 9.578553, 8.482543], [-0.10282, 8.532332, 9.890553], [3.568501, 4.289196, 7.088212], [3.574063, 6.391562, 8.546851], [1.723689, 5.316937, 9.942329], [5.391325, 1.081266, 7.0525], [5.403176, 3.201101, 8.475073], [3.578698, 2.140457, 9.902889], [1.746283, 13.84698, 7.013671], [7.230309, -0.001103, 8.448126], [-0.073221, 14.895141, 9.883881], [7.215516, 10.646721, 7.025905], [-3.73703, 12.785864, 8.424253], [5.402595, 11.720642, 9.854371], [-1.905229, 7.448275, 7.044626], [-1.909286, 9.588332, 8.433053], [7.245076, 8.530316, 9.878195], [-0.061888, 4.276447, 7.049027], [-0.08523, 6.391898, 8.48853], [-1.914939, 5.302878, 9.87165], [1.752928, 1.086387, 7.061296], [1.743105, 3.20269, 8.489715], [-0.108111, 2.120051, 9.869409], [-1.908566, 13.874691, 7.025731], [3.573743, 0.01036, 8.483491], [-3.744771, 14.895953, 9.885149], [5.399415, 13.85336, 7.014983], [-0.085288, 0.002118, 8.455837], [3.570673, 14.882445, 9.870265], [0.414776, 10.801068, 13.655955], [3.156654, 8.149028, 13.745077], [5.281347, 8.701083, 14.44272], [1.010615, 7.592997, 13.118125], [2.567146, 10.315083, 14.322221], [3.759323, 5.995381, 13.145767], [5.898515, 10.799242, 13.671171], [-2.326323, 8.153591, 13.817103], [-0.169723, 8.702066, 14.446576], [6.49934, 7.593866, 13.154503], [-2.942911, 10.301247, 14.449569], [-1.732067, 6.017466, 13.188648], [0.416647, 5.473954, 13.819951], [3.161864, 2.832295, 13.770756], [5.302694, 3.319947, 14.489145], [1.030191, 2.347403, 13.0588], [2.558599, 4.948697, 14.502063], [3.738544, 0.724869, 12.993938], [5.899385, 5.470299, 13.837132], [8.637352, 2.838623, 13.714556], [-0.190554, 3.324858, 14.447525], [6.471963, 2.358618, 13.043417], [8.039029, 4.933629, 14.520758], [9.246906, 0.759674, 12.893644], [0.41269, 0.176261, 13.575108], [-2.324439, 13.459959, 13.615077], [-0.168782, 14.002234, 14.250814], [6.516703, 12.906326, 12.92891], [-2.945815, 15.581223, 14.296836], [-1.748388, 11.290189, 13.046475], [5.895091, 0.174924, 13.57684], [3.150178, 13.457902, 13.475339], [5.270008, 14.00392, 14.195212], [0.981954, 12.915382, 12.877999], [2.563824, 15.584275, 14.174385], [3.766274, 11.287044, 12.908032]]}}, "notes_on_the_results": {"warnings": ["In this cell PdS₂ ripples by 0.3 Å from crest to trough, in r²SCAN+rVV10. The spacing is between the faces' mean heights, and the binding is against the sheets held in that shape. The cell compresses that sheet, which probably enlarges the ripple."]}, "run_times": ["relaxation in r²SCAN+rVV10, in our DFT code (81 atoms): 61 s on 16 vCPUs (AMD EPYC).", "single point in r²SCAN+rVV10, in our DFT code, 2 runs (45 to 81 atoms): 35 to 78 s each on 16 vCPUs (Intel Xeon).", "single point in r²SCAN+rVV10, in our DFT code (36 atoms): 19 s on 8 vCPUs (AMD EPYC)."]}